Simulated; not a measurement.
{"step": "MoHCp(CO)3* + H* → MoCp(CO)3* + H2*", "covered_by": "H*, 20 in the cell, or 11.4 a nm²", "abbreviations": {"Cp": "cyclopentadienyl, C5H5"}, "face": "Mo(110)", "about": "Part of a network of reactions for the thermal atomic layer deposition of Mo on itself. The slab was cut from the crystal at rev-vdW-DF2's lattice (a = 3.149 Å), and is 6.7 Å thick, with its lowest 50% of atoms held. In rev-vdW-DF2's tests of this slab with Cl, CO and an adatom, a finer k-mesh than the energies' moved an energy of adsorption by up to 0.03 eV (1.5%), a wider cell (where the site was the same) by 0.02 eV (0.8%), and more held layers by 0.02 eV (0.9%), where the percentages are of those energies' mean size. ", "method": "Plane-wave PAW DFT in our DFT code. rev-vdW-DF2 made the structures and vibrations, from starts that learned potentials proposed, and r²SCAN+rVV10, optB88-vdW and RPBE are single points on those structures. optB88-vdW is close kin to rev-vdW-DF2, so their agreement shows little. RPBE has no dispersion, so it binds large fragments too weakly, to the slab and to each other. A star marks what is adsorbed. Energies are electronic, with no zero-point energy unless they say so. PET-MAD ran with D3 dispersion. The slab is Mo100, with its lowest 50 atoms held, in a cell of 1.75 nm² by 25 Å, with a dipole correction. Its k-mesh is 2×2 shifted for structures and 3×3 for energies, which are extrapolated from a Gaussian smearing of 0.2 eV. Each energy had a search for lower electronic states. rev-vdW-DF2's also tested for a magnet, and the other methods have spin only where it found one. In a bond or a structure the slab's atoms are marked (s) and the layer's (l), and z is from the slab's highest atom under the layer alone. Atoms count as bonded within 1.22 times the sum of their covalent radii plus 0.1 Å, and hollows of different stacking aren't told apart. Wavenumbers are with the slab held still, so by the reduced mass the stretch of a bond to one of its atoms is too low, by up to about half where that atom is much the lighter. The layer is held still too, so the stretch of a heavy atom's bond to one of its light atoms can be several times too low. The layer's copies are spectators, and whatever the equation names is added to them. Every structure has that same count, which stay whole on the slab but are arranged anew, and its energy is taken against the layer alone, as its own search arranged it, which needn't be the lowest way. What is added can squeeze the spectators into the rest of a small cell, which can cost more than on a wide face at this coverage. Only a metal atom that is added, bare or in a complex, may bond to spectators, and not if one of its ligands is their like. Any other bond to one counts as another species, and so as another step. Whether such a layer would form, or last at a process's temperature, isn't tested here. Each reactant and product is at its lowest found, in a cell of its own with the whole layer. But MoHCp(CO)3* was sought by landing the free molecule, so a lower form may lie behind a barrier. A path may pass through such a form, and the values still count from the given one.", "the_layer_alone_in_rev-vdW-DF2": {"copies_by_their_bonds": {"H to 3 Mo": 20}}, "search": "The learned potential PET-MAD began 18 scans and 40 guesses with the bonds half made, tried tops in 32 further arrangements of the spectators, and refined the lowest. Another search began from a low pose of MoHCp(CO)3* that DFT had relaxed. DFT tried only the lowest few paths, and a lower one may exist. Moves between sites, of the spectators too, are taken to be faster than the step.", "known_errors": ["Against 15 barriers of small molecules on Ru, Rh, Ir and NiAl, derived from measurements (three are those of functionals that match molecular beams, one of them RPBE), the mean absolute error was 0.41 eV (46% of the mean size) in rev-vdW-DF2, 0.50 (55%) in r²SCAN+rVV10, 0.35 (39%) in optB88-vdW and 0.16 (18%) in RPBE. On average rev-vdW-DF2 put the 7 from the gas 0.56 eV (77%) too low, the 5 splittings on the surface 0.29 eV (31%) too low and the 3 recombinations 0.28 eV (22%) too high. In rev-vdW-DF2, 29 differences between them of over 0.2 eV (0.87 on average) were 58% off, and 86% had the right sign. So rev-vdW-DF2 missed our pass mark (0.2 eV and 25%, with differences under 50% off and 85% right in sign). RPBE met it. Trends between faces are barely tested. No measured case had a halogen, a precursor or a large ligand, or was on Mo or a silicide.", "In all 26 whole reactions that were checked against tabulated enthalpies (of metal halides, carbonyls and RuO₄), all four methods put the way from the gaseous precursor to the film too far uphill, by a mean 1.6 to 1.9 eV a molecule (47% to 57% of the mean size). Their spread doesn't show this error, and how it's shared among the steps is unknown.", "That check is of clean faces. Among spectators only two values were checked, water's binding among O on Ru and CO's barrier to burning among O on Rh (with 0.44 of a layer, against the measured 0.5), and the mean absolute error was 0.18 eV (20% of the mean size) in rev-vdW-DF2, 0.33 (37%) in r²SCAN+rVV10, 0.18 (21%) in optB88-vdW and 0.27 (30%) in RPBE. These are too few for a pass.", "A lower arrangement may exist. A fragment that is no step's reactant has seldom had such a start.", "Of 161 random states and tops on covered faces, a search twice as long from another seed found one lower by over 0.1 eV for 29 (18%), by 1.12 eV at most, and only a higher one for 25. It found one for 1 of the 2 that had none.", "In 14 random cases with no spin in the narrower cells, VASP's r²SCAN+rVV10 gave the saddles' heights over their two ends within 0.008 eV of this program's on average (1.0% of their mean size), and 0.04 eV at worst."], "outcome": "On the lowest proposed path DFT couldn't converge this step's saddle, so the barrier is only an estimate, which may be too high or too low. The top is no stationary point: DFT relaxed it with its reacting coordinates held where PET-MAD's path was highest, and with springs on any other bond within the adsorbate that was about to part. ", "in_rev-vdW-DF2": {"apart": {"MoHCp(CO)3*": "Mo to 4 Mo; C to 3 Mo (×3); O to 1 Mo (×2); O to 2 Mo; H to 2 Mo", "H*": "H to 3 Mo"}, "at_the_top": {"bonds_to_the_slab_Å": {"Mo1–Mo(s)": [2.83, 2.92, 2.94], "C12–Mo(s)": [2.11, 2.29, 2.43], "O13–Mo(s)": [2.15, 2.26], "C14–Mo(s)": [2.19, 2.25, 2.58], "O15–Mo(s)": [2.16], "C16–Mo(s)": [2.2, 2.28, 2.35], "O17–Mo(s)": [2.13, 2.27], "H18–Mo(s)": [1.83], "H19–Mo(s)": [1.86]}, "own_bonds_Å": {"Mo1–C2": 2.34, "Mo1–C4": 2.35, "C2–C4": 1.43, "Mo1–C6": 2.37, "C4–C6": 1.43, "Mo1–C8": 2.34, "C6–C8": 1.43, "Mo1–C10": 2.34, "C2–C10": 1.43, "C8–C10": 1.43, "Mo1–C12": 2.04, "C12–O13": 1.34, "Mo1–C14": 2.04, "C14–O15": 1.27, "Mo1–C16": 1.99, "C16–O17": 1.34}, "bader_charge_e": -2.67, "bader_charges_e": {"Mo1": 1.31, "C2": -0.12, "C4": -0.12, "C6": -0.12, "C8": -0.12, "C10": -0.12, "C12": -0.18, "O13": -1.08, "C14": 0.05, "O15": -1.09, "C16": -0.21, "O17": -1.08}, "work_function_eV": {"the_layer_alone": 4.84, "with_it": 4.26}, "to_the_nearest_spectators_Å": ["O15–H(l) 2.34", "O17–H(l) 2.41", "O13–H(l) 2.42"], "structure_Å": "Mo1 0.00 0.00 2.42; C2 1.05 0.66 4.40; H3 1.89 1.36 4.37; C4 -0.32 1.00 4.53; H5 -0.73 2.01 4.59; C6 -1.08 -0.20 4.51; H7 -2.16 -0.27 4.59; C8 -0.17 -1.29 4.37; H9 -0.43 -2.35 4.31; C10 1.15 -0.76 4.31; H11 2.07 -1.33 4.18; C12 0.02 -1.79 1.44; O13 0.29 -3.06 1.76; C14 -1.39 1.32 1.71; O15 -2.45 1.86 2.16; C16 1.61 0.66 1.45; O17 2.92 0.73 1.70; H18 -2.22 -0.70 2.02; H19 -3.07 -0.71 1.62; Mo(s) -1.82 -0.76 0.24; Mo(s) 0.97 -0.75 -0.12; Mo(s) 0.03 1.81 0.13; Mo(s) -0.95 -3.29 0.02; Mo(s) 1.77 -3.32 0.08; Mo(s) -2.76 1.90 0.02; Mo(s) 2.76 1.91 -0.07; Mo(s) 3.67 -0.64 0.06; H(l) -4.16 2.86 0.92; H(l) 5.22 0.28 1.10; H(l) 1.42 -5.10 1.09"}}, "notes": ["Some of the clean face's values are from a cell of another width."], "doubts": ["Some of these results are doubtful; see the notes after them."], "notes_on_the_results": {"doubts": ["On PET-MAD 6 of 56 starts of MoHCp(CO)3* broke up, so it may split where it reaches the slab, as most of those starts put it in a ready hole in the layer. Its state is only the lowest that stayed whole.", "In rev-vdW-DF2 1 of 4 starts of MoHCp(CO)3* on the clean face didn't stay as they were. The lowest of those became MoCp(CO)3* + H*, 1.11 eV below the given state, which may be short-lived.", "On PET-MAD 49 of 112 starts of MoHCp(CO)3* on the clean face broke up, so it may split as it lands. Its state is only the lowest that stayed whole."]}, "run_times": ["a search for a fragment's layers with the learned potential PET-MAD (142 atoms): 2,122 s on 16 vCPUs (AMD EPYC).", "anneals by molecular dynamics, and relaxations with a learned potential, and not DFT (120 atoms): 104 s on one shared H100.", "relaxations with a learned potential, and not DFT (120 atoms): 1 s on one shared H100.", "rev-vdW-DF2 relaxation of a slab in our DFT code, 4 runs (120 atoms): 72 to 83 s each on 16 vCPUs (AMD EPYC).", "rev-vdW-DF2 single point on a slab in our DFT code, with a search for lower electronic states, 4 runs (120 to 139 atoms): 46 to 624 s each on 16 vCPUs (AMD EPYC).", "a search for a fragment's poses with the learned potential PET-MAD (118 atoms): 1,747 s on 16 vCPUs (AMD EPYC).", "a search for a step's saddles with the learned potential PET-MAD, 3 runs (119 to 139 atoms): 2,746 to 10,641 s each on 16 vCPUs (AMD EPYC 9755, Intel Xeon).", "a search for a fragment's poses among spectators with the learned potential PET-MAD (138 atoms): 1,315 s on 16 vCPUs (AMD EPYC).", "rev-vdW-DF2 search for a saddle and its ends in our DFT code, with the learned potential PET-MAD choosing the steps, 2 runs (139 atoms): 3,687 to 14,517 s each on 16 vCPUs (AMD EPYC, AMD EPYC 9755).", "r²SCAN+rVV10 single point on a slab in our DFT code, with a search for lower electronic states, 2 runs (120 to 139 atoms): 276 to 423 s each on 16 vCPUs (AMD EPYC).", "optB88-vdW single point on a slab in our DFT code, with a search for lower electronic states, 2 runs (120 to 139 atoms): 72 to 249 s each on 16 vCPUs (AMD EPYC, Intel Xeon).", "RPBE single point on a slab in our DFT code, with a search for lower electronic states, 2 runs (120 to 139 atoms): 81 to 191 s each on 16 vCPUs (AMD EPYC, Intel Xeon).", "rev-vdW-DF2 relaxation of a held top in our DFT code, with the learned potential PET-MAD choosing the steps (139 atoms): 369 s on 16 vCPUs (AMD EPYC 9755).", "rev-vdW-DF2 force constants of an adsorbate by finite differences in our DFT code, 4 runs (139 atoms): 809 to 1,380 s each on 16 vCPUs (AMD EPYC)."]}